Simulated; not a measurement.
{"material": "amorphous Al₀.₅Sn₀.₅O₁.₅N₀.₁₇ on 4H-SiC", "family": "amorphous insulators on GaN and silicon carbide", "design": {"channel": "4H-SiC", "host": "Sn", "guest": "Al", "share": 0.5, "nitrogen": 0.1}, "what": "one periodic stack of amorphous Al₀.₅Sn₀.₅O₁.₅N₀.₁₇ and 4H-SiC(0001), with two interfaces", "formula": "Al20Sn20C120H24N8O70Si120", "method": "Quenched from the melt with the learned potential PET-MAD, and partly relaxed in r²SCAN with the channel's inner planes held. The barriers use this stack's line-up, HSE06 edges for the channel, and dielectric-dependent PBE0 edges for the vibrating glass. The channel is two mirrored halves, whose backs are capped with hydrogen and face each other across a gap.", "check_against_measurements": {"summary": "Barriers for holes were compared with 18 photoemission values from three groups, mostly of simple oxides on GaN. A change of insulator within one group's values was 0.63 eV off, against 1.03 eV for predicting no change, but among the metal oxides alone it was hardly better than predicting no change. Barriers for electrons failed the same check (1.6 eV off, no better than no change), and oxynitrides, the interface's own dipole and the other properties are unchecked.", "properties": {"barrier for holes": {"bar": "missed, with an error in a change of 0.63 eV, where 0.5 was allowed and predicting no change gives 1.03", "least_change_taken_as_resolved": "0.65 eV"}}, "failed": {"barrier for electrons": "an error in a change of 1.63 eV, against a bar of 0.50 and 1.60 for predicting no change"}}, "caveats": ["By our own rule, a cell is partly crystallised if its cations' strongest Bragg peak is over half a perfect crystal's. Glassy ones have 0.15 to 0.4 of it, and some lie between.", "The hybrid's gaps of these glasses can miss those of real films by about 2 eV either way. Silica's is 9.9 eV against a measured 8.9 (Afanas'ev and Stesmans, 2000), and MgO's barriers on GaN are 2.3 eV for holes and 0.1 for electrons, against a measured 1.2 and 2.8 (Supardan and colleagues, 2019)."], "caution": "Some of these results are doubtful; see the notes after them.", "against_photoemission": "This very pair wasn't compared. In the check's Al₂O₃ on 4H-SiC, the insulator's conduction edge over the channel's valence edge is 0.82 eV below one group's measured value, and the barrier for holes is 0.71 eV above one group's measured value. In the check's Al₂Hf₂O₇ on 4H-SiC, the insulator's conduction edge over the channel's valence edge is 0.24 eV below one group's measured value, and the barrier for holes is 1.01 eV above one group's measured value. Nitrogen moves the valence edge, and this design may miss by another amount.", "quench_ps": 13.8, "partly_crystallised": false, "strongest_bragg_peak_of_the_cations": 0.242, "barriers_ev": {"electrons": -2.092, "holes": 2.706}, "r2scan_gap_at_one_k_point_ev": 0.183, "largest_force_left_ev_angstrom": 0.254, "structure_from_learned_potential": {"lattice_angstrom": [[9.228, 5.328, 0.0], [-9.228, 5.328, 0.0], [0.0, 0.0, 44.885]], "sites_fractional": [["Si", 0.9958, 0.4974, 0.6097], ["Si", 0.1626, 0.8294, 0.6113], ["Si", 0.9977, 0.9998, 0.6108], ["Si", 0.1624, 0.3316, 0.6108], ["Si", 0.326, 0.6623, 0.6113], ["Si", 0.3348, 0.1639, 0.6129], ["Si", 0.4982, 0.4979, 0.6118], ["Si", 0.6621, 0.8361, 0.6119], ["Si", 0.4898, 0.99, 0.6109], ["Si", 0.6604, 0.3267, 0.6116], ["Si", 0.8281, 0.6632, 0.6114], ["Si", 0.8299, 0.1636, 0.6095], ["C", 0.1621, 0.664, 0.5957], ["C", 0.3278, 0.9957, 0.5964], ["C", 0.1674, 0.1665, 0.5974], ["C", 0.3307, 0.498, 0.5973], ["C", 0.4928, 0.8277, 0.5963], ["C", 0.4978, 0.3319, 0.5966], ["C", 0.6642, 0.6675, 0.5975], ["C", 0.8312, 0.9985, 0.5958], ["C", 0.6598, 0.1597, 0.5969], ["C", 0.8282, 0.4964, 0.5967], ["C", 0.9962, 0.8304, 0.5974], ["C", 0.9966, 0.3315, 0.5955], ["Si", 0.1662, 0.6666, 0.5545], ["Si", 0.3323, 0.9993, 0.5549], ["Si", 0.1674, 0.167, 0.5553], ["Si", 0.3331, 0.4997, 0.5551], ["Si", 0.4986, 0.8323, 0.5548], ["Si", 0.4995, 0.333, 0.5551], ["Si", 0.6663, 0.6669, 0.5553], ["Si", 0.8329, 0.9996, 0.5546], ["Si", 0.665, 0.1652, 0.5549], ["Si", 0.8321, 0.4993, 0.5549], ["Si", 0.9993, 0.8327, 0.5551], ["Si", 0.9995, 0.333, 0.5543], ["C", 0.1667, 0.5, 0.5405], ["C", 0.3333, 0.8333, 0.5405], ["C", 0.1667, 1.0, 0.5405], ["C", 0.3333, 0.3333, 0.5405], ["C", 0.5, 0.6667, 0.5405], ["C", 0.5, 0.1667, 0.5405], ["C", 0.6667, 0.5, 0.5405], ["C", 0.8333, 0.8333, 0.5405], ["C", 0.6667, 1.0, 0.5405], ["C", 0.8333, 0.3333, 0.5405], ["C", 0.0, 0.6667, 0.5405], ["C", 0.0, 0.1667, 0.5405], ["Si", 0.1667, 0.5, 0.4983], ["Si", 0.3333, 0.8333, 0.4983], ["Si", 0.1667, 1.0, 0.4983], ["Si", 0.3333, 0.3333, 0.4983], ["Si", 0.5, 0.6667, 0.4983], ["Si", 0.5, 0.1667, 0.4983], ["Si", 0.6667, 0.5, 0.4983], ["Si", 0.8333, 0.8333, 0.4983], ["Si", 0.6667, 1.0, 0.4983], ["Si", 0.8333, 0.3333, 0.4983], ["Si", 0.0, 0.6667, 0.4983], ["Si", 0.0, 0.1667, 0.4983], ["C", 0.1667, 0.6667, 0.4843], ["C", 0.3333, 0.0, 0.4843], ["C", 0.1667, 0.1667, 0.4843], ["C", 0.3333, 0.5, 0.4843], ["C", 0.5, 0.8333, 0.4843], ["C", 0.5, 0.3333, 0.4843], ["C", 0.6667, 0.6667, 0.4843], ["C", 0.8333, 0.0, 0.4843], ["C", 0.6667, 0.1667, 0.4843], ["C", 0.8333, 0.5, 0.4843], ["C", 0.0, 0.8333, 0.4843], ["C", 0.0, 0.3333, 0.4843], ["Si", 0.1667, 0.6667, 0.4422], ["Si", 0.3333, 0.0, 0.4422], ["Si", 0.1667, 0.1667, 0.4422], ["Si", 0.3333, 0.5, 0.4422], ["Si", 0.5, 0.8333, 0.4422], ["Si", 0.5, 0.3333, 0.4422], ["Si", 0.6667, 0.6667, 0.4422], ["Si", 0.8333, 0.0, 0.4422], ["Si", 0.6667, 0.1667, 0.4422], ["Si", 0.8333, 0.5, 0.4422], ["Si", 0.0, 0.8333, 0.4422], ["Si", 0.0, 0.3333, 0.4422], ["C", 1.0, 0.5, 0.4283], ["C", 0.1667, 0.8333, 0.4283], ["C", 0.0, 0.0, 0.4283], ["C", 0.1667, 0.3333, 0.4283], ["C", 0.3333, 0.6667, 0.4283], ["C", 0.3333, 0.1667, 0.4283], ["C", 0.5, 0.5, 0.4283], ["C", 0.6667, 0.8333, 0.4283], ["C", 0.5, 1.0, 0.4283], ["C", 0.6667, 0.3333, 0.4283], ["C", 0.8333, 0.6667, 0.4283], ["C", 0.8333, 0.1667, 0.4283], ["Si", 1.0, 0.5, 0.3862], ["Si", 0.1667, 0.8333, 0.3862], ["Si", 0.0, 0.0, 0.3862], ["Si", 0.1667, 0.3333, 0.3862], ["Si", 0.3333, 0.6667, 0.3862], ["Si", 0.3333, 0.1667, 0.3862], ["Si", 0.5, 0.5, 0.3862], ["Si", 0.6667, 0.8333, 0.3862], ["Si", 0.5, 1.0, 0.3862], ["Si", 0.6667, 0.3333, 0.3862], ["Si", 0.8333, 0.6667, 0.3862], ["Si", 0.8333, 0.1667, 0.3862], ["C", 0.1667, 0.6667, 0.3721], ["C", 0.3333, 0.0, 0.3721], ["C", 0.1667, 0.1667, 0.3721], ["C", 0.3333, 0.5, 0.3721], ["C", 0.5, 0.8333, 0.3721], ["C", 0.5, 0.3333, 0.3721], ["C", 0.6667, 0.6667, 0.3721], ["C", 0.8333, 0.0, 0.3721], ["C", 0.6667, 0.1667, 0.3721], ["C", 0.8333, 0.5, 0.3721], ["C", 0.0, 0.8333, 0.3721], ["C", 0.0, 0.3333, 0.3721], ["H", 0.1667, 0.6667, 0.3483], ["H", 0.3333, 0.0, 0.3483], ["H", 0.1667, 0.1667, 0.3483], ["H", 0.3333, 0.5, 0.3483], ["H", 0.5, 0.8333, 0.3483], ["H", 0.5, 0.3333, 0.3483], ["H", 0.6667, 0.6667, 0.3483], ["H", 0.8333, 0.0, 0.3483], ["H", 0.6667, 0.1667, 0.3483], ["H", 0.8333, 0.5, 0.3483], ["H", 0.0, 0.8333, 0.3483], ["H", 0.0, 0.3333, 0.3483], ["Si", 0.0012, 0.5053, 0.0008], ["Si", 0.1693, 0.8382, 0.9986], ["Si", 0.0008, 0.0019, 0.9992], ["Si", 0.1677, 0.3338, 0.0017], ["Si", 0.3348, 0.6732, 0.9979], ["Si", 0.3311, 0.1684, 0.9994], ["Si", 0.4982, 0.4989, 0.9995], ["Si", 0.6662, 0.8301, 0.9971], ["Si", 0.5026, 0.0049, 0.9996], ["Si", 0.6683, 0.3353, 0.0006], ["Si", 0.832, 0.6658, 0.9993], ["Si", 0.8363, 0.1699, 1.0], ["C", 0.1678, 0.6701, 0.0138], ["C", 0.3339, 0.0029, 0.0143], ["C", 0.1654, 0.1673, 0.0154], ["C", 0.3339, 0.504, 0.0133], ["C", 0.5029, 0.8353, 0.0132], ["C", 0.5007, 0.334, 0.0138], ["C", 0.6666, 0.6663, 0.0135], ["C", 0.8315, 0.9995, 0.0127], ["C", 0.67, 0.1699, 0.0142], ["C", 0.8339, 0.5025, 0.0146], ["C", 0.999, 0.833, 0.0128], ["C", 0.0011, 0.3369, 0.0143], ["Si", 0.1674, 0.6677, 0.0556], ["Si", 0.3331, 0.0003, 0.0556], ["Si", 0.1664, 0.1663, 0.0563], ["Si", 0.3338, 0.5013, 0.0556], ["Si", 0.5007, 0.8334, 0.0552], ["Si", 0.4999, 0.3332, 0.0557], ["Si", 0.6667, 0.6669, 0.0555], ["Si", 0.8323, 0.9994, 0.0552], ["Si", 0.6669, 0.1668, 0.056], ["Si", 0.8334, 0.5008, 0.0562], ["Si", 0.0, 0.8333, 0.0553], ["Si", 0.0001, 0.3338, 0.0562], ["C", 0.1667, 0.5, 0.07], ["C", 0.3333, 0.8333, 0.07], ["C", 0.1667, 1.0, 0.07], ["C", 0.3333, 0.3333, 0.07], ["C", 0.5, 0.6667, 0.07], ["C", 0.5, 0.1667, 0.07], ["C", 0.6667, 0.5, 0.07], ["C", 0.8333, 0.8333, 0.07], ["C", 0.6667, 1.0, 0.07], ["C", 0.8333, 0.3333, 0.07], ["C", 0.0, 0.6667, 0.07], ["C", 0.0, 0.1667, 0.07], ["Si", 0.1667, 0.5, 0.1122], ["Si", 0.3333, 0.8333, 0.1122], ["Si", 0.1667, 1.0, 0.1122], ["Si", 0.3333, 0.3333, 0.1122], ["Si", 0.5, 0.6667, 0.1122], ["Si", 0.5, 0.1667, 0.1122], ["Si", 0.6667, 0.5, 0.1122], ["Si", 0.8333, 0.8333, 0.1122], ["Si", 0.6667, 1.0, 0.1122], ["Si", 0.8333, 0.3333, 0.1122], ["Si", 0.0, 0.6667, 0.1122], ["Si", 0.0, 0.1667, 0.1122], ["C", 0.1667, 0.6667, 0.1262], ["C", 0.3333, 0.0, 0.1262], ["C", 0.1667, 0.1667, 0.1262], ["C", 0.3333, 0.5, 0.1262], ["C", 0.5, 0.8333, 0.1262], ["C", 0.5, 0.3333, 0.1262], ["C", 0.6667, 0.6667, 0.1262], ["C", 0.8333, 0.0, 0.1262], ["C", 0.6667, 0.1667, 0.1262], ["C", 0.8333, 0.5, 0.1262], ["C", 0.0, 0.8333, 0.1262], ["C", 0.0, 0.3333, 0.1262], ["Si", 0.1667, 0.6667, 0.1683], ["Si", 0.3333, 0.0, 0.1683], ["Si", 0.1667, 0.1667, 0.1683], ["Si", 0.3333, 0.5, 0.1683], ["Si", 0.5, 0.8333, 0.1683], ["Si", 0.5, 0.3333, 0.1683], ["Si", 0.6667, 0.6667, 0.1683], ["Si", 0.8333, 0.0, 0.1683], ["Si", 0.6667, 0.1667, 0.1683], ["Si", 0.8333, 0.5, 0.1683], ["Si", 0.0, 0.8333, 0.1683], ["Si", 0.0, 0.3333, 0.1683], ["C", 1.0, 0.5, 0.1822], ["C", 0.1667, 0.8333, 0.1822], ["C", 0.0, 0.0, 0.1822], ["C", 0.1667, 0.3333, 0.1822], ["C", 0.3333, 0.6667, 0.1822], ["C", 0.3333, 0.1667, 0.1822], ["C", 0.5, 0.5, 0.1822], ["C", 0.6667, 0.8333, 0.1822], ["C", 0.5, 1.0, 0.1822], ["C", 0.6667, 0.3333, 0.1822], ["C", 0.8333, 0.6667, 0.1822], ["C", 0.8333, 0.1667, 0.1822], ["Si", 1.0, 0.5, 0.2244], ["Si", 0.1667, 0.8333, 0.2244], ["Si", 0.0, 0.0, 0.2244], ["Si", 0.1667, 0.3333, 0.2244], ["Si", 0.3333, 0.6667, 0.2244], ["Si", 0.3333, 0.1667, 0.2244], ["Si", 0.5, 0.5, 0.2244], ["Si", 0.6667, 0.8333, 0.2244], ["Si", 0.5, 1.0, 0.2244], ["Si", 0.6667, 0.3333, 0.2244], ["Si", 0.8333, 0.6667, 0.2244], ["Si", 0.8333, 0.1667, 0.2244], ["C", 0.1667, 0.6667, 0.2384], ["C", 0.3333, 0.0, 0.2384], ["C", 0.1667, 0.1667, 0.2384], ["C", 0.3333, 0.5, 0.2384], ["C", 0.5, 0.8333, 0.2384], ["C", 0.5, 0.3333, 0.2384], ["C", 0.6667, 0.6667, 0.2384], ["C", 0.8333, 0.0, 0.2384], ["C", 0.6667, 0.1667, 0.2384], ["C", 0.8333, 0.5, 0.2384], ["C", 0.0, 0.8333, 0.2384], ["C", 0.0, 0.3333, 0.2384], ["H", 0.1667, 0.6667, 0.2623], ["H", 0.3333, 0.0, 0.2623], ["H", 0.1667, 0.1667, 0.2623], ["H", 0.3333, 0.5, 0.2623], ["H", 0.5, 0.8333, 0.2623], ["H", 0.5, 0.3333, 0.2623], ["H", 0.6667, 0.6667, 0.2623], ["H", 0.8333, 0.0, 0.2623], ["H", 0.6667, 0.1667, 0.2623], ["H", 0.8333, 0.5, 0.2623], ["H", 0.0, 0.8333, 0.2623], ["H", 0.0, 0.3333, 0.2623], ["Al", 0.2625, 0.9866, 0.8382], ["O", 0.0329, 0.9955, 0.8014], ["Sn", 0.9199, 0.9372, 0.7251], ["Sn", 0.506, 0.3999, 0.741], ["O", 0.1902, 0.5235, 0.8015], ["O", 0.9757, 0.8062, 0.7061], ["Al", 0.4881, 0.1393, 0.6717], ["Al", 0.1464, 0.5633, 0.765], ["Al", 0.5626, 0.3485, 0.8922], ["O", 0.0503, 0.1501, 0.8487], ["O", 0.324, 0.8892, 0.9076], ["O", 0.567, 0.6739, 0.8971], ["O", 0.4673, 0.9703, 0.6475], ["N", 0.0002, 0.5342, 0.845], ["O", 0.5879, 0.5686, 0.7106], ["O", 0.0095, 0.0106, 0.9636], ["Sn", 0.1043, 0.6068, 0.8838], ["O", 0.5829, 0.4902, 0.7828], ["O", 0.3029, 0.6562, 0.6474], ["O", 0.4924, 0.4945, 0.9634], ["O", 0.1615, 0.8178, 0.6477], ["O", 0.8346, 0.1692, 0.6457], ["O", 0.1474, 0.3379, 0.6469], ["O", 0.9166, 0.2143, 0.8038], ["O", 0.8429, 0.7818, 0.7601], ["O", 0.5642, 0.7475, 0.7608], ["Sn", 0.6698, 0.7044, 0.7945], ["O", 0.1173, 0.934, 0.8638], ["Al", 0.6621, 0.8719, 0.8895], ["O", 0.17, 0.9612, 0.7587], ["O", 0.6494, 0.127, 0.6876], ["Sn", 0.3684, 0.0386, 0.7368], ["O", 0.1711, 0.8376, 0.8148], ["Sn", 0.8057, 0.5057, 0.8354], ["O", 0.8193, 0.4778, 0.6927], ["Sn", 0.6371, 0.6349, 0.9364], ["Al", 0.8286, 0.4945, 0.9412], ["O", 0.5033, 0.9903, 0.755], ["Al", 0.1401, 0.4915, 0.6714], ["O", 0.8762, 0.0571, 0.7534], ["Sn", 0.1229, 0.3279, 0.8184], ["O", 0.4246, 0.0485, 0.8544], ["O", 0.0678, 0.2145, 0.9164], ["Al", 0.4459, 0.7636, 0.8382], ["N", 0.5022, 0.0105, 0.9623], ["Al", 0.494, 0.0052, 0.8851], ["O", 0.9885, 0.5037, 0.9639], ["O", 0.0408, 0.6268, 0.781], ["O", 0.8463, 0.188, 0.963], ["Al", 0.1626, 0.6637, 0.82], ["N", 0.8463, 0.7089, 0.8197], ["O", 0.1678, 0.5046, 0.9095], ["Al", 0.4776, 0.5163, 0.8633], ["Al", 0.1579, 0.9024, 0.9023], ["Al", 0.8975, 0.0478, 0.7907], ["N", 0.5918, 0.4228, 0.8522], ["Al", 0.218, 0.1201, 0.7829], ["O", 0.8082, 0.9815, 0.6941], ["Sn", 0.0263, 0.3586, 0.9373], ["O", 0.3146, 0.1795, 0.9642], ["O", 0.0336, 0.3972, 0.7495], ["N", 0.4115, 0.2112, 0.7643], ["O", 0.3483, 0.9818, 0.6947], ["O", 0.6404, 0.003, 0.9098], ["Al", 0.6433, 0.9559, 0.6781], ["Sn", 0.4306, 0.6357, 0.7193], ["Sn", 0.5209, 0.2937, 0.8095], ["O", 0.1976, 0.08, 0.9115], ["O", 0.3536, 0.4545, 0.7467], ["Sn", 0.9256, 0.9107, 0.8447], ["O", 0.2713, 0.6944, 0.8543], ["Sn", 0.0081, 0.7934, 0.7845], ["O", 0.1849, 0.8445, 0.9627], ["O", 0.5572, 0.1887, 0.9029], ["O", 0.9747, 0.3276, 0.689], ["Sn", 0.9863, 0.6753, 0.6779], ["O", 0.5539, 0.8951, 0.8631], ["N", 0.1046, 0.1355, 0.7097], ["O", 0.3349, 0.6946, 0.9621], ["O", 0.6546, 0.8581, 0.6466], ["O", 0.818, 0.6413, 0.9621], ["N", 0.6553, 0.3117, 0.6493], ["O", 0.2548, 0.4753, 0.6986], ["O", 0.4064, 0.3707, 0.8942], ["Sn", 0.1451, 0.3128, 0.7327], ["O", 0.3033, 0.6906, 0.7467], ["Sn", 0.1948, 0.2322, 0.8825], ["O", 0.6867, 0.3421, 0.964], ["Al", 0.8017, 0.301, 0.6746], ["O", 0.9998, 0.0072, 0.6464], ["O", 0.0305, 0.7143, 0.9072], ["Sn", 0.6339, 0.4673, 0.6747], ["O", 0.1647, 0.2517, 0.7798], ["O", 0.6715, 0.8107, 0.9606], ["O", 0.2793, 0.4023, 0.8511], ["O", 0.7631, 0.9105, 0.8134], ["O", 0.3065, 0.1517, 0.8187], ["Al", 0.4511, 0.8216, 0.7691], ["Al", 0.1566, 0.151, 0.9451], ["O", 0.505, 0.5022, 0.6477], ["Sn", 0.7976, 0.2588, 0.7693], ["O", 0.8238, 0.6527, 0.6482], ["Al", 0.3176, 0.8124, 0.6729], ["O", 0.4759, 0.8103, 0.6943], ["O", 0.833, 0.9013, 0.8822], ["O", 0.997, 0.4974, 0.6461], ["O", 0.1578, 0.3214, 0.9652], ["O", 0.3901, 0.7966, 0.8048], ["O", 0.5078, 0.2871, 0.7028], ["N", 0.725, 0.334, 0.8062], ["O", 0.5237, 0.6494, 0.8336], ["Al", 0.341, 0.8525, 0.9465], ["O", 0.3568, 0.159, 0.648], ["Sn", 0.6667, 0.1625, 0.9379], ["Sn", 0.993, 0.1532, 0.6731], ["O", 0.1569, 0.6588, 0.6908], ["O", 0.8491, 0.3576, 0.9189], ["O", 0.6941, 0.498, 0.9151]]}, "structure_after_r2scan": {"lattice_angstrom": [[9.228, 5.328, 0.0], [-9.228, 5.328, 0.0], [0.0, 0.0, 44.885]], "sites_fractional": [["Si", 0.9975, 0.5001, 0.6092], ["Si", 0.1651, 0.8319, 0.6108], ["Si", 0.9994, 0.002, 0.611], ["Si", 0.165, 0.3343, 0.6101], ["Si", 0.3285, 0.6644, 0.6108], ["Si", 0.3369, 0.166, 0.6126], ["Si", 0.4995, 0.4999, 0.6114], ["Si", 0.6643, 0.8371, 0.6117], ["Si", 0.4936, 0.9927, 0.6102], ["Si", 0.6626, 0.3288, 0.6108], ["Si", 0.8301, 0.6656, 0.6106], ["Si", 0.8303, 0.1654, 0.609], ["C", 0.1641, 0.6661, 0.596], ["C", 0.3304, 0.9976, 0.5968], ["C", 0.1687, 0.1679, 0.5978], ["C", 0.3325, 0.5, 0.5974], ["C", 0.4954, 0.8294, 0.5965], ["C", 0.4991, 0.3336, 0.5967], ["C", 0.6656, 0.6689, 0.5977], ["C", 0.8328, 0.0002, 0.5963], ["C", 0.6616, 0.1617, 0.5967], ["C", 0.8301, 0.4986, 0.5967], ["C", 0.9983, 0.8329, 0.5979], ["C", 0.9977, 0.3332, 0.5959], ["Si", 0.1665, 0.6669, 0.5543], ["Si", 0.3327, 0.9994, 0.5547], ["Si", 0.1676, 0.1671, 0.5551], ["Si", 0.3335, 0.5, 0.5548], ["Si", 0.4989, 0.8324, 0.5546], ["Si", 0.4997, 0.3333, 0.5549], ["Si", 0.6666, 0.6672, 0.555], ["Si", 0.8332, 0.9998, 0.5545], ["Si", 0.6652, 0.1654, 0.5544], ["Si", 0.8324, 0.4997, 0.5545], ["Si", 0.9997, 0.8332, 0.5549], ["Si", 0.9996, 0.3332, 0.5541], ["C", 0.1667, 0.5, 0.5405], ["C", 0.3333, 0.8333, 0.5405], ["C", 0.1667, 1.0, 0.5405], ["C", 0.3333, 0.3333, 0.5405], ["C", 0.5, 0.6667, 0.5405], ["C", 0.5, 0.1667, 0.5405], ["C", 0.6667, 0.5, 0.5405], ["C", 0.8333, 0.8333, 0.5405], ["C", 0.6667, 1.0, 0.5405], ["C", 0.8333, 0.3333, 0.5405], ["C", 0.0, 0.6667, 0.5405], ["C", 0.0, 0.1667, 0.5405], ["Si", 0.1667, 0.5, 0.4983], ["Si", 0.3333, 0.8333, 0.4983], ["Si", 0.1667, 1.0, 0.4983], ["Si", 0.3333, 0.3333, 0.4983], ["Si", 0.5, 0.6667, 0.4983], ["Si", 0.5, 0.1667, 0.4983], ["Si", 0.6667, 0.5, 0.4983], ["Si", 0.8333, 0.8333, 0.4983], ["Si", 0.6667, 1.0, 0.4983], ["Si", 0.8333, 0.3333, 0.4983], ["Si", 0.0, 0.6667, 0.4983], ["Si", 0.0, 0.1667, 0.4983], ["C", 0.1667, 0.6667, 0.4843], ["C", 0.3333, 0.0, 0.4843], ["C", 0.1667, 0.1667, 0.4843], ["C", 0.3333, 0.5, 0.4843], ["C", 0.5, 0.8333, 0.4843], ["C", 0.5, 0.3333, 0.4843], ["C", 0.6667, 0.6667, 0.4843], ["C", 0.8333, 0.0, 0.4843], ["C", 0.6667, 0.1667, 0.4843], ["C", 0.8333, 0.5, 0.4843], ["C", 0.0, 0.8333, 0.4843], ["C", 0.0, 0.3333, 0.4843], ["Si", 0.1667, 0.6667, 0.4422], ["Si", 0.3333, 0.0, 0.4422], ["Si", 0.1667, 0.1667, 0.4422], ["Si", 0.3333, 0.5, 0.4422], ["Si", 0.5, 0.8333, 0.4422], ["Si", 0.5, 0.3333, 0.4422], ["Si", 0.6667, 0.6667, 0.4422], ["Si", 0.8333, 0.0, 0.4422], ["Si", 0.6667, 0.1667, 0.4422], ["Si", 0.8333, 0.5, 0.4422], ["Si", 0.0, 0.8333, 0.4422], ["Si", 0.0, 0.3333, 0.4422], ["C", 1.0, 0.5, 0.4283], ["C", 0.1667, 0.8333, 0.4283], ["C", 0.0, 0.0, 0.4283], ["C", 0.1667, 0.3333, 0.4283], ["C", 0.3333, 0.6667, 0.4283], ["C", 0.3333, 0.1667, 0.4283], ["C", 0.5, 0.5, 0.4283], ["C", 0.6667, 0.8333, 0.4283], ["C", 0.5, 1.0, 0.4283], ["C", 0.6667, 0.3333, 0.4283], ["C", 0.8333, 0.6667, 0.4283], ["C", 0.8333, 0.1667, 0.4283], ["Si", 1.0, 0.5, 0.3862], ["Si", 0.1667, 0.8333, 0.3862], ["Si", 0.0, 0.0, 0.3862], ["Si", 0.1667, 0.3333, 0.3862], ["Si", 0.3333, 0.6667, 0.3862], ["Si", 0.3333, 0.1667, 0.3862], ["Si", 0.5, 0.5, 0.3862], ["Si", 0.6667, 0.8333, 0.3862], ["Si", 0.5, 1.0, 0.3862], ["Si", 0.6667, 0.3333, 0.3862], ["Si", 0.8333, 0.6667, 0.3862], ["Si", 0.8333, 0.1667, 0.3862], ["C", 0.1667, 0.6667, 0.3721], ["C", 0.3333, 0.0, 0.3721], ["C", 0.1667, 0.1667, 0.3721], ["C", 0.3333, 0.5, 0.3721], ["C", 0.5, 0.8333, 0.3721], ["C", 0.5, 0.3333, 0.3721], ["C", 0.6667, 0.6667, 0.3721], ["C", 0.8333, 0.0, 0.3721], ["C", 0.6667, 0.1667, 0.3721], ["C", 0.8333, 0.5, 0.3721], ["C", 0.0, 0.8333, 0.3721], ["C", 0.0, 0.3333, 0.3721], ["H", 0.1667, 0.6667, 0.3483], ["H", 0.3333, 0.0, 0.3483], ["H", 0.1667, 0.1667, 0.3483], ["H", 0.3333, 0.5, 0.3483], ["H", 0.5, 0.8333, 0.3483], ["H", 0.5, 0.3333, 0.3483], ["H", 0.6667, 0.6667, 0.3483], ["H", 0.8333, 0.0, 0.3483], ["H", 0.6667, 0.1667, 0.3483], ["H", 0.8333, 0.5, 0.3483], ["H", 0.0, 0.8333, 0.3483], ["H", 0.0, 0.3333, 0.3483], ["Si", 0.003, 0.5031, 0.0013], ["Si", 0.171, 0.8362, 0.9985], ["Si", 0.0017, 0.9998, 0.9992], ["Si", 0.169, 0.3318, 0.0021], ["Si", 0.3357, 0.6706, 0.9983], ["Si", 0.3325, 0.1665, 0.9997], ["Si", 0.499, 0.4966, 0.9995], ["Si", 0.6678, 0.8279, 0.9973], ["Si", 0.5037, 0.0025, 1.0], ["Si", 0.6686, 0.332, 0.001], ["Si", 0.8339, 0.6635, 0.9999], ["Si", 0.838, 0.1676, 0.0006], ["C", 0.1688, 0.6684, 0.0137], ["C", 0.3351, 0.0011, 0.0141], ["C", 0.1664, 0.1652, 0.0152], ["C", 0.3351, 0.5019, 0.0131], ["C", 0.504, 0.8331, 0.013], ["C", 0.5016, 0.3322, 0.0136], ["C", 0.6676, 0.664, 0.0132], ["C", 0.8328, 0.9975, 0.0125], ["C", 0.671, 0.1675, 0.0142], ["C", 0.8348, 0.4997, 0.0144], ["C", 0.0006, 0.8316, 0.0125], ["C", 0.0026, 0.3351, 0.0143], ["Si", 0.1675, 0.6674, 0.0558], ["Si", 0.3333, 1.0, 0.0558], ["Si", 0.1665, 0.1659, 0.0564], ["Si", 0.334, 0.501, 0.0557], ["Si", 0.5009, 0.833, 0.0553], ["Si", 0.5001, 0.3329, 0.0559], ["Si", 0.6667, 0.6664, 0.0556], ["Si", 0.8325, 0.999, 0.0554], ["Si", 0.6671, 0.1664, 0.0562], ["Si", 0.8335, 0.5003, 0.0564], ["Si", 0.0004, 0.833, 0.0554], ["Si", 0.0003, 0.3336, 0.0564], ["C", 0.1667, 0.5, 0.07], ["C", 0.3333, 0.8333, 0.07], ["C", 0.1667, 1.0, 0.07], ["C", 0.3333, 0.3333, 0.07], ["C", 0.5, 0.6667, 0.07], ["C", 0.5, 0.1667, 0.07], ["C", 0.6667, 0.5, 0.07], ["C", 0.8333, 0.8333, 0.07], ["C", 0.6667, 1.0, 0.07], ["C", 0.8333, 0.3333, 0.07], ["C", 0.0, 0.6667, 0.07], ["C", 0.0, 0.1667, 0.07], ["Si", 0.1667, 0.5, 0.1122], ["Si", 0.3333, 0.8333, 0.1122], ["Si", 0.1667, 1.0, 0.1122], ["Si", 0.3333, 0.3333, 0.1122], ["Si", 0.5, 0.6667, 0.1122], ["Si", 0.5, 0.1667, 0.1122], ["Si", 0.6667, 0.5, 0.1122], ["Si", 0.8333, 0.8333, 0.1122], ["Si", 0.6667, 1.0, 0.1122], ["Si", 0.8333, 0.3333, 0.1122], ["Si", 0.0, 0.6667, 0.1122], ["Si", 0.0, 0.1667, 0.1122], ["C", 0.1667, 0.6667, 0.1262], ["C", 0.3333, 0.0, 0.1262], ["C", 0.1667, 0.1667, 0.1262], ["C", 0.3333, 0.5, 0.1262], ["C", 0.5, 0.8333, 0.1262], ["C", 0.5, 0.3333, 0.1262], ["C", 0.6667, 0.6667, 0.1262], ["C", 0.8333, 0.0, 0.1262], ["C", 0.6667, 0.1667, 0.1262], ["C", 0.8333, 0.5, 0.1262], ["C", 0.0, 0.8333, 0.1262], ["C", 0.0, 0.3333, 0.1262], ["Si", 0.1667, 0.6667, 0.1683], ["Si", 0.3333, 0.0, 0.1683], ["Si", 0.1667, 0.1667, 0.1683], ["Si", 0.3333, 0.5, 0.1683], ["Si", 0.5, 0.8333, 0.1683], ["Si", 0.5, 0.3333, 0.1683], ["Si", 0.6667, 0.6667, 0.1683], ["Si", 0.8333, 0.0, 0.1683], ["Si", 0.6667, 0.1667, 0.1683], ["Si", 0.8333, 0.5, 0.1683], ["Si", 0.0, 0.8333, 0.1683], ["Si", 0.0, 0.3333, 0.1683], ["C", 1.0, 0.5, 0.1822], ["C", 0.1667, 0.8333, 0.1822], ["C", 0.0, 0.0, 0.1822], ["C", 0.1667, 0.3333, 0.1822], ["C", 0.3333, 0.6667, 0.1822], ["C", 0.3333, 0.1667, 0.1822], ["C", 0.5, 0.5, 0.1822], ["C", 0.6667, 0.8333, 0.1822], ["C", 0.5, 1.0, 0.1822], ["C", 0.6667, 0.3333, 0.1822], ["C", 0.8333, 0.6667, 0.1822], ["C", 0.8333, 0.1667, 0.1822], ["Si", 1.0, 0.5, 0.2244], ["Si", 0.1667, 0.8333, 0.2244], ["Si", 0.0, 0.0, 0.2244], ["Si", 0.1667, 0.3333, 0.2244], ["Si", 0.3333, 0.6667, 0.2244], ["Si", 0.3333, 0.1667, 0.2244], ["Si", 0.5, 0.5, 0.2244], ["Si", 0.6667, 0.8333, 0.2244], ["Si", 0.5, 1.0, 0.2244], ["Si", 0.6667, 0.3333, 0.2244], ["Si", 0.8333, 0.6667, 0.2244], ["Si", 0.8333, 0.1667, 0.2244], ["C", 0.1667, 0.6667, 0.2384], ["C", 0.3333, 0.0, 0.2384], ["C", 0.1667, 0.1667, 0.2384], ["C", 0.3333, 0.5, 0.2384], ["C", 0.5, 0.8333, 0.2384], ["C", 0.5, 0.3333, 0.2384], ["C", 0.6667, 0.6667, 0.2384], ["C", 0.8333, 0.0, 0.2384], ["C", 0.6667, 0.1667, 0.2384], ["C", 0.8333, 0.5, 0.2384], ["C", 0.0, 0.8333, 0.2384], ["C", 0.0, 0.3333, 0.2384], ["H", 0.1667, 0.6667, 0.2623], ["H", 0.3333, 0.0, 0.2623], ["H", 0.1667, 0.1667, 0.2623], ["H", 0.3333, 0.5, 0.2623], ["H", 0.5, 0.8333, 0.2623], ["H", 0.5, 0.3333, 0.2623], ["H", 0.6667, 0.6667, 0.2623], ["H", 0.8333, 0.0, 0.2623], ["H", 0.6667, 0.1667, 0.2623], ["H", 0.8333, 0.5, 0.2623], ["H", 0.0, 0.8333, 0.2623], ["H", 0.0, 0.3333, 0.2623], ["Al", 0.2843, 0.9849, 0.8355], ["O", 0.0621, 0.0068, 0.8014], ["Sn", 0.9295, 0.9413, 0.7187], ["Sn", 0.5258, 0.4129, 0.7391], ["O", 0.1813, 0.5222, 0.7987], ["O", 0.9686, 0.7906, 0.7071], ["Al", 0.4934, 0.1467, 0.6702], ["Al", 0.1444, 0.5742, 0.7621], ["Al", 0.5905, 0.3476, 0.8904], ["O", 0.0779, 0.1568, 0.849], ["O", 0.3393, 0.889, 0.9071], ["O", 0.5874, 0.6712, 0.8961], ["O", 0.4793, 0.9767, 0.648], ["N", 0.0261, 0.5423, 0.844], ["O", 0.6039, 0.5857, 0.7099], ["O", 0.011, 0.0082, 0.9633], ["Sn", 0.1192, 0.6078, 0.8845], ["O", 0.608, 0.4994, 0.7814], ["O", 0.3065, 0.6596, 0.6476], ["O", 0.4941, 0.4908, 0.9629], ["O", 0.167, 0.8218, 0.6481], ["O", 0.8302, 0.1708, 0.6462], ["O", 0.1522, 0.3448, 0.6469], ["O", 0.9425, 0.2049, 0.8059], ["O", 0.8858, 0.8653, 0.7611], ["O", 0.5804, 0.7506, 0.7625], ["Sn", 0.6815, 0.7072, 0.7962], ["O", 0.1404, 0.9358, 0.8611], ["Al", 0.6858, 0.873, 0.8906], ["O", 0.2003, 0.9752, 0.7578], ["O", 0.6529, 0.1363, 0.6893], ["Sn", 0.3991, 0.0487, 0.7362], ["O", 0.1914, 0.8301, 0.8118], ["Sn", 0.8378, 0.516, 0.8309], ["O", 0.823, 0.4814, 0.6929], ["Sn", 0.6469, 0.631, 0.9376], ["Al", 0.8302, 0.4846, 0.9425], ["O", 0.5181, 0.9959, 0.7599], ["Al", 0.1486, 0.5001, 0.67], ["O", 0.8496, 0.0903, 0.7553], ["Sn", 0.1481, 0.3324, 0.8177], ["O", 0.4419, 0.0334, 0.8525], ["O", 0.0814, 0.2165, 0.9158], ["Al", 0.4703, 0.7638, 0.8403], ["N", 0.5054, 0.0068, 0.9623], ["Al", 0.5127, 0.0017, 0.8849], ["O", 0.9914, 0.4994, 0.9638], ["O", 0.0222, 0.6307, 0.7686], ["O", 0.8503, 0.1842, 0.9631], ["Al", 0.2025, 0.671, 0.8221], ["N", 0.8693, 0.7167, 0.816], ["O", 0.1738, 0.4973, 0.9093], ["Al", 0.5038, 0.5179, 0.8631], ["Al", 0.1779, 0.9076, 0.9005], ["Al", 0.9089, 0.0297, 0.7862], ["N", 0.6236, 0.421, 0.8486], ["Al", 0.2438, 0.1306, 0.7815], ["O", 0.81, 0.9943, 0.6941], ["Sn", 0.0309, 0.3546, 0.9381], ["O", 0.3171, 0.1755, 0.9642], ["O", 0.0346, 0.3945, 0.7497], ["N", 0.4391, 0.2248, 0.7628], ["O", 0.3566, 0.9889, 0.6949], ["O", 0.656, 0.9996, 0.9105], ["Al", 0.6447, 0.9665, 0.6754], ["Sn", 0.4432, 0.6442, 0.7176], ["Sn", 0.5475, 0.2987, 0.8059], ["O", 0.2091, 0.0807, 0.9106], ["O", 0.3697, 0.4626, 0.7453], ["Sn", 0.9522, 0.924, 0.8437], ["O", 0.2963, 0.6891, 0.8567], ["Sn", 0.0322, 0.8085, 0.7816], ["O", 0.1887, 0.8418, 0.9623], ["O", 0.5725, 0.1835, 0.9012], ["O", 0.9812, 0.3354, 0.6891], ["Sn", 0.9916, 0.6733, 0.6762], ["O", 0.5833, 0.8987, 0.8631], ["N", 0.1047, 0.1418, 0.709], ["O", 0.3357, 0.6904, 0.9622], ["O", 0.6591, 0.8586, 0.6469], ["O", 0.8206, 0.6352, 0.9621], ["N", 0.6595, 0.3154, 0.649], ["O", 0.2613, 0.4836, 0.6985], ["O", 0.4325, 0.3678, 0.8906], ["Sn", 0.162, 0.3247, 0.731], ["O", 0.3164, 0.6946, 0.7475], ["Sn", 0.2153, 0.2392, 0.8833], ["O", 0.6874, 0.3349, 0.9639], ["Al", 0.8056, 0.3077, 0.6741], ["O", 0.0017, 0.011, 0.6473], ["O", 0.0466, 0.7222, 0.9045], ["Sn", 0.643, 0.4763, 0.6723], ["O", 0.1848, 0.2583, 0.7778], ["O", 0.6748, 0.807, 0.9603], ["O", 0.3032, 0.4104, 0.8499], ["O", 0.7845, 0.9147, 0.8136], ["O", 0.3351, 0.1534, 0.8165], ["Al", 0.464, 0.8202, 0.7705], ["Al", 0.1604, 0.1463, 0.9455], ["O", 0.5045, 0.504, 0.6479], ["Sn", 0.846, 0.2574, 0.7732], ["O", 0.8274, 0.6561, 0.6483], ["Al", 0.3216, 0.8174, 0.6719], ["O", 0.4822, 0.8196, 0.6946], ["O", 0.8546, 0.8994, 0.8811], ["O", 0.9998, 0.5026, 0.6464], ["O", 0.1602, 0.3177, 0.9652], ["O", 0.4043, 0.7821, 0.8067], ["O", 0.5139, 0.2996, 0.7016], ["N", 0.7536, 0.3379, 0.7999], ["O", 0.5471, 0.6497, 0.8337], ["Al", 0.3451, 0.849, 0.947], ["O", 0.3593, 0.1605, 0.6479], ["Sn", 0.6718, 0.1556, 0.9388], ["Sn", 0.9961, 0.1648, 0.671], ["O", 0.1633, 0.6638, 0.6915], ["O", 0.8555, 0.353, 0.9188], ["O", 0.7068, 0.4954, 0.9144]]}, "definitions": "The barrier for holes is the channel's valence edge less the insulator's, and that for electrons is the insulator's conduction edge less the channel's. By our own rule, the glass's valence edge passes over one filled level for every 20 anions, which in oxides usually puts it 0.2 to 0.7 eV under the highest, and with nitrogen can put it further. Its conduction edge passes over up to as many empty levels that are spread over fewer than ten atoms.", "notes_on_the_results": {"known_limit": "Against 12 measured cases on GaN and SiC, ten of this method's conduction edges were within about 0.8 eV, as often high as low. MgO's was about 3 eV too low, and that of an oxide of Al and Ti 1.5 eV too high. So a change in the barrier for electrons between insulators was no better than predicting none. "}, "run_times": ["r²SCAN and HSE06 on the channel's crystal (8 atoms): 8 s on 16 vCPUs (Intel Xeon).", "melt, quench and vibrations of the glass with PET-MAD, 6 runs (117 atoms): 1,388 to 1,760 s each on 4 vCPUs (AMD EPYC, Intel Xeon).", "r²SCAN relaxation of the glass in the DFT code, 6 runs (117 atoms): 97 to 1,505 s each on 16 vCPUs (AMD EPYC, Intel Xeon).", "levels of the glass in the DFT code, once with HSE06 and twice with dielectric-dependent PBE0, 6 runs (117 atoms): 240 to 433 s each on 16 vCPUs (AMD EPYC).", "melt and quench of the insulator on the channel with PET-MAD, 10 runs (286 atoms): 706 to 1,508 s each on 16 vCPUs (AMD EPYC, Intel Xeon).", "r²SCAN relaxation of the stack in the DFT code, 10 runs (382 atoms): 201 to 907 s each on 16 vCPUs (AMD EPYC, Intel Xeon)."]}